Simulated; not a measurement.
{"material": "amorphous Ta₅₈Y₃₁Hf₁₁ oxide", "family": "amorphous high-κ oxides", "design": {"base": "Ta", "second": "Hf", "second_percent": 11, "third": "Y", "third_percent": 31, "fourth": null, "fourth_percent": 0, "nitrogen": 0}, "nominal_atomic_percent": {"Hf": 3.51, "O": 68.1, "Ta": 18.5, "Y": 9.89}, "method": "One cell of this glass, which learned potentials quenched from the melt and DFT then relaxed. One cell's values scatter about the glass's. Springs kept the hot anions from pairing. So fast a quench leaves more disorder than a real glass has, and the composition may really crystallise or unmix. VASP then calculated the cells in r²SCAN+rVV10 at one k-point, without spin. A cell counts as relaxed if no force is over 0.15 eV/Å. A learned potential proposes how the ions follow a strain or a field, and directions in which it slides are pinned. That can leave one cell's modulus a fifth too high. The moduli are Voigt's averages, an upper bound. Neighbours are counted within 1.32 times the cation's usual distance to its three nearest anions, and their means are over the cations. The mean bond length averages each kind of bond's median. The formation energy is from the elements' crystals and molecules, whose runs had their own cutoff and k-meshes, with no correction. The electrons' responses are plain r²SCAN's. The spectrum is of independent electrons on a finer mesh, with the empty bands raised by HSE06's shift. Tauc's line is fitted where α is 30,000 to 200,000 per cm, and no gap is given where it ends well below the cells' lowest transitions. The index is at 633 nm, from ε∞ in a finite field, with that spectrum's dispersion.", "check_against_measurements": {"summary": "Against measurements on dense films and bulk glasses of oxides and oxynitrides, this method's mean error, and its root-mean-square error in a change, were: density 1% low and 5% (45 cases); Young's modulus 18% low and 21% (29 cases); index 1% high and 3% (34 cases); dielectric constant κ 3% low and 37% (76 cases); Tauc gap 13% low and 23% (31 cases, and 1 with no value). Over amorphous materials of all sorts, they were 1% high and 2% for 50 bond lengths, and 1% high and 13% for 53 coordination numbers. No formation energy or thermal conductivity was compared.", "properties": {"density": {"bar": "met", "least_change_taken_as_resolved": "12%"}, "Young's modulus": {"bar": "missed, with an error in a change of 21% (23% among films), against a bar of 11% and 64% for predicting no change", "least_change_taken_as_resolved": "26%"}, "refractive index": {"bar": "missed, with an error in a change of 4.1% among films, against a bar of 3.5% and 19% for predicting no change", "least_change_taken_as_resolved": "7%"}, "dielectric constant κ": {"bar": "missed, with an error in a change of 37% (45% among films), against a bar of 15% and 90% for predicting no change", "least_change_taken_as_resolved": "57%"}, "Tauc gap": {"bar": "missed, with an error in a change of 23%, against a bar of 9% and 39% for predicting no change", "least_change_taken_as_resolved": "26%"}, "mean bond length": {"bar": "missed, with an error in a change of 2.7% among films, against a bar of 2% and 22% for predicting no change", "least_change_taken_as_resolved": "4%"}, "mean coordination number": {"bar": "missed, with an error in a change of 13% (15% among films), against a bar of 10% and 69% for predicting no change", "least_change_taken_as_resolved": "17%"}}}, "atoms_in_the_cell": {"Hf": 3, "O": 66, "Ta": 18, "Y": 10}, "density_g_per_cm3": 7.567, "youngs_modulus_gpa": 122.087, "mean_coordination": 6.29, "mean_bond_length_angstrom": 2.105, "formation_energy_ev_per_atom": -3.377, "static_dielectric_constant": 20.288, "refractive_index": 2.104, "tauc_gap_ev": 4.915, "bulk_modulus_gpa": 101.562, "shear_modulus_gpa": 46.969, "electronic_dielectric_constant": 4.27, "hse06_gap_between_levels_at_gamma_ev": 4.969, "failures": [], "structure_from_the_learned_potential": {"cubic_cell_side_angstrom": 10.862, "positions_angstrom": {"Hf": [[7.809, 9.413, 10.232], [8.795, 6.343, 1.24], [0.988, 3.529, 3.392]], "O": [[2.949, 0.042, 0.893], [7.182, 7.392, 0.416], [3.386, 7.533, 2.623], [6.574, 2.66, 10.014], [4.946, 9.386, 6.727], [6.759, 8.092, 8.882], [7.35, 1.228, 3.654], [10.628, 1.659, 3.062], [2.153, 2.537, 4.837], [6.532, 9.905, 1.007], [3.578, 4.667, 6.14], [5.828, 6.37, 3.078], [0.012, 9.779, 3.876], [9.156, 9.763, 8.757], [0.983, 8.789, 1.724], [9.681, 2.819, 10.175], [5.833, 3.543, 3.935], [9.331, 8.516, 0.744], [5.974, 3.015, 6.807], [1.919, 5.388, 3.352], [10.207, 5.939, 10.74], [8.508, 0.375, 0.188], [3.637, 2.114, 10.519], [3.416, 1.671, 7.041], [5.684, 9.582, 3.581], [3.617, 7.279, 5.329], [5.294, 0.893, 5.319], [6.002, 5.556, 5.594], [10.636, 4.183, 4.793], [7.021, 7.94, 5.283], [8.257, 2.436, 1.605], [4.909, 6.408, 8.342], [10.681, 6.86, 2.817], [6.203, 10.501, 9.187], [8.495, 2.745, 5.351], [0.232, 7.584, 8.679], [10.735, 3.9, 1.669], [9.477, 8.036, 6.326], [2.032, 2.388, 2.009], [1.604, 4.756, 9.151], [8.734, 10.319, 2.738], [6.84, 4.959, 8.507], [5.172, 5.475, 0.156], [0.021, 2.607, 6.921], [5.76, 1.625, 1.61], [4.137, 3.812, 8.566], [8.041, 5.177, 2.727], [9.331, 4.882, 8.322], [8.497, 2.566, 7.855], [7.671, 10.727, 5.829], [3.164, 8.361, 8.164], [0.441, 0.843, 0.496], [10.497, 10.751, 6.646], [1.447, 1.953, 9.061], [4.742, 8.156, 10.486], [8.421, 7.638, 3.14], [8.696, 5.554, 5.51], [0.923, 10.238, 9.029], [0.359, 5.286, 6.928], [1.128, 8.194, 6.26], [2.097, 6.151, 0.502], [4.178, 3.728, 1.785], [2.59, 10.298, 5.392], [3.552, 0.815, 3.28], [3.709, 10.675, 9.121], [7.753, 5.008, 10.847]], "Ta": [[7.361, 6.304, 4.332], [8.043, 3.565, 9.394], [3.37, 1.113, 5.246], [2.958, 8.607, 6.341], [5.146, 4.826, 7.214], [9.617, 3.911, 6.505], [6.272, 6.351, 9.788], [7.399, 0.543, 1.772], [10.43, 9.027, 7.487], [9.929, 8.771, 2.537], [10.096, 2.254, 1.158], [0.062, 5.791, 9.016], [4.898, 9.056, 8.869], [1.728, 6.984, 2.038], [3.83, 1.817, 1.585], [6.631, 2.33, 5.041], [2.083, 0.457, 9.983], [6.265, 9.64, 5.323]], "Y": [[4.094, 5.518, 4.106], [10.233, 1.125, 8.553], [2.061, 3.473, 7.321], [5.045, 1.65, 8.704], [6.437, 3.924, 1.659], [5.361, 8.202, 1.844], [10.752, 6.56, 5.214], [1.447, 0.086, 2.503], [3.295, 4.431, 10.575], [9.454, 0.529, 4.723]]}}, "structure_relaxed_by_dft": {"cubic_cell_side_angstrom": 10.798, "positions_angstrom": {"Hf": [[7.855, 9.584, 10.075], [8.823, 6.107, 1.372], [0.869, 3.531, 3.245]], "O": [[2.948, 10.792, 0.93], [7.053, 7.031, 0.784], [3.259, 7.792, 2.498], [6.555, 2.533, 9.965], [4.951, 9.351, 6.537], [6.971, 7.993, 9.052], [7.205, 0.913, 4.038], [10.66, 1.549, 3.106], [2.202, 2.682, 4.741], [6.456, 9.823, 0.807], [3.566, 4.731, 6.164], [5.672, 6.327, 3.104], [0.026, 9.529, 3.857], [9.211, 10.015, 8.676], [0.867, 8.738, 1.552], [9.532, 2.653, 10.177], [5.733, 3.473, 3.918], [9.111, 8.447, 0.651], [5.916, 3.003, 6.833], [1.96, 5.326, 3.064], [10.18, 5.883, 10.682], [8.461, 0.43, 0.444], [3.695, 2.012, 10.455], [3.294, 1.669, 7.053], [5.942, 9.801, 3.239], [3.503, 7.204, 5.123], [5.206, 0.93, 5.4], [5.994, 5.479, 5.599], [10.604, 4.337, 4.705], [6.808, 8.038, 5.052], [8.096, 2.216, 2.008], [5.065, 6.588, 8.213], [10.623, 6.744, 2.617], [6.22, 10.393, 8.925], [8.453, 2.841, 5.229], [0.159, 7.663, 8.7], [10.347, 3.742, 1.689], [9.386, 8.118, 6.316], [1.976, 2.475, 1.848], [1.564, 4.761, 9.069], [8.709, 10.218, 2.804], [6.774, 4.902, 8.533], [5.085, 5.296, 0.054], [0.089, 2.708, 6.799], [5.677, 1.577, 1.735], [4.104, 3.855, 8.55], [7.893, 5.059, 2.829], [9.291, 4.845, 8.297], [8.498, 2.58, 7.72], [7.771, 10.467, 6.074], [3.203, 8.265, 8.014], [0.414, 0.691, 0.551], [10.604, 10.779, 6.537], [1.499, 1.995, 9.117], [4.822, 7.986, 10.38], [8.463, 7.504, 3.179], [8.618, 5.629, 5.531], [1.006, 10.204, 8.88], [0.31, 5.427, 6.858], [1.128, 8.215, 6.254], [2.223, 6.246, 0.311], [4.164, 3.707, 1.838], [2.536, 10.271, 5.277], [3.48, 0.834, 3.279], [3.743, 10.478, 9.132], [7.774, 4.851, 0.022]], "Ta": [[7.225, 6.319, 4.322], [7.989, 3.487, 9.309], [3.287, 1.179, 5.24], [2.993, 8.561, 6.188], [5.128, 4.919, 7.27], [9.582, 4.021, 6.409], [6.337, 6.299, 9.917], [7.14, 0.342, 2.021], [10.441, 9.076, 7.44], [9.833, 8.685, 2.4], [9.832, 1.957, 1.203], [0.05, 5.836, 8.945], [4.947, 8.87, 8.729], [1.741, 6.971, 1.877], [3.757, 1.804, 1.599], [6.593, 2.424, 5.124], [2.109, 0.418, 9.96], [6.309, 9.868, 5.178]], "Y": [[4.024, 5.278, 4.058], [10.308, 1.247, 8.401], [2.074, 3.553, 7.268], [5.007, 1.577, 8.638], [6.393, 3.814, 1.644], [5.323, 8.16, 1.802], [10.607, 6.716, 5.116], [1.467, 10.73, 2.545], [3.169, 4.321, 10.543], [9.454, 0.461, 4.733]]}}, "run_times": ["melt and quench on the learned potential PET-MAD-S 1.6 (with VASP's single points, to correct its pressure), 6 runs (97 to 101 atoms): 4,431 to 4,892 s each on 4 vCPUs (Intel Xeon).", "r²SCAN+rVV10 relaxation in VASP, 6 runs (97 to 101 atoms): 411 to 1,530 s each on 16 vCPUs (AMD EPYC, Intel Xeon).", "r²SCAN response to a field in VASP, 4 runs (97 to 101 atoms): 1,668 to 2,506 s each on 16 vCPUs (AMD EPYC).", "r²SCAN+rVV10 force constants in VASP, 4 runs (97 to 101 atoms): 524 to 927 s each on 16 vCPUs (AMD EPYC).", "r²SCAN+rVV10 elastic constants in VASP, 6 runs (97 to 101 atoms): 835 to 3,334 s each on 16 vCPUs (AMD EPYC, Intel Xeon).", "HSE06 levels in VASP, 4 runs (97 to 101 atoms): 295 to 432 s each on 16 vCPUs (AMD EPYC).", "r²SCAN optical spectrum in VASP, 4 runs (97 to 101 atoms): 516 to 1,090 s each on 16 vCPUs (AMD EPYC, Intel Xeon)."]}